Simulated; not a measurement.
{"formula": "ErBiGeO5", "space_group": "Pbca", "property": "Bader charges", "method": {"name": "r²SCAN, with Bader's analysis of the density", "program": "our DFT code", "known_error": "In our tests on ten compounds of lanthanides with 4f in the core, our DFT code's charge on the lanthanide was 0.03 to 0.08 e higher than VASP's, and no other element's differed by more."}, "notes": ["Sites are numbered by element in the order of the structure's list, and are given only where an element's atoms differ by 0.05 e or more.", "A Bader charge is not an oxidation state: in a salt it's usually smaller, and in an alloy it also counts how the atoms share the space.", "Our own script averages the atoms' charges, and gives any maximum of the density on a bond between two like atoms of a non-metal or metalloid to those atoms.", "The values leave out spin–orbit coupling.", "The remaining notes are on the crystal's structure and ground state.", "Er is calculated as trivalent, with its 4f electrons held in the core, so their moment and levels are left out. Its PAW file is pslibrary's, regenerated with an added f projector that was set by agreement with VASP.", "The gap in r²SCAN is usually too narrow, but the 4f levels that are left out, above all Pr's and Tb's, can really lie inside a wide gap, and make the real one narrower still.", "With spin–orbit coupling a gap in r²SCAN is usually too narrow, so it needn't be nearer the real one than the gap without.", "The ground state's values with spin–orbit coupling are our DFT code's without it, plus the changes that VASP finds in r²SCAN, since our DFT code can't add it with our PAW files that hold 4f electrons in the core."], "caution": "The crystal's structure or ground state is in some doubt; see the notes after the results.", "values": {"mean_charges_e": {"Er": 2.26, "Bi": 1.95, "Ge": 2.45, "O": -1.33}, "charges_of_unlike_sites_e": {"O1": -1.31, "O2": -1.35, "O3": -1.33, "O4": -1.37, "O5": -1.3}, "mean_basin_volumes_Å3": {"Er": 12.6, "Bi": 20.1, "Ge": 7.7, "O": 14.1}}, "structure": {"cell": {"a": 5.31, "b": 15.246, "c": 10.957}, "sites": [["Er", "8c", 0.0109, 0.0531, 0.1412], ["Bi", "8c", 0.0425, 0.7369, 0.1461], ["Ge", "8c", 0.0069, 0.0958, 0.5971], ["O", "8c", 0.062, 0.1983, 0.6693], ["O", "8c", 0.1455, 0.5211, 0.8082], ["O", "8c", 0.1904, 0.6242, 0.0265], ["O", "8c", 0.1977, 0.5618, 0.5414], ["O", "8c", 0.2498, 0.6508, 0.2648]], "relaxed_in": "r²SCAN", "starting_structure": "a measured one from the Crystallography Open Database"}, "ground_state": {"method": "r²SCAN", "program": "our DFT code", "energy_above_hull_meV_per_atom": 0, "magnetic_order_without_4f_moments": "none"}, "notes_on_the_results": {"notes": ["The remaining notes are on the crystal's structure and ground state.", "The ground state's band edges weren't searched for again with spin–orbit coupling, so its gap with that may be too wide."]}, "run_times": {"this_property": ["Our DFT code, r²SCAN single point with Bader charges (64 atoms, 48 k-points): 1.9 min on 16 vCPUs (Intel Xeon)."]}}